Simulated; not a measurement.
{"formula": "Ca5Cu", "space_group": "Pmma", "property": "magnetic moments under pressure", "method": {"name": "r²SCAN, from cells of slightly less and more volume with the shape and atoms relaxed, at 0 K", "program": "dft", "known_error": "In our tests of r²SCAN on three strongly magnetic metals, the net moment's fall with pressure was within 12% of the measured one in two of them, but three times too small in YFe₂, and in 29 crystals whose d ln m/d ln V was 1 or more, another meta-GGA found no magnetic order in half, and typically differed by a factor of two in the rest."}, "caution": "The crystal's structure or ground state is in some doubt; see the notes after the results.", "structure": {"cell": {"a": 10.921, "b": 4.237, "c": 9.381}, "sites": [["Ca", "2a", 0, 0, 0], ["Ca", "2e", 0.25, 0, 0.4012], ["Ca", "2f", 0.25, 0.5, 0.0551], ["Ca", "4j", 0.0765, 0.5, 0.6881], ["Cu", "2e", 0.25, 0, 0.8206]], "relaxed_in": "r²SCAN", "starting_structure": "a calculated one from the Alexandria database"}, "values": {"log_moment_slope_with_log_volume": -0.4, "hydrostatic_bulk_modulus_GPa": 19.9}, "ground_state": {"method": "r²SCAN", "program": "dft", "energy_above_hull_meV_per_atom": 49, "magnetic_order": "ferromagnetic", "kind_of_order_is_decided_in_this_method": false}, "notes_on_the_results": {"notes": ["With 2% less and more volume (steps of 0.02 in ln V), and the shape and atoms relaxed, in the same magnetic order, the pressure changes by +0.41 and −0.38 GPa, which is a bulk modulus of 19.9 GPa. Each 1% of volume changes a by 0.38%, b by 0.22% and c by 0.40%.", "The integral of the spin density's size, which is 0.25 μB per atom, changes by +0.82% when squeezed and by −0.79% when stretched, so d ln m/d ln V is −0.40. The net moment changes by +0.029 and −0.029 μB per formula unit.", "The remaining notes are on the crystal's structure and ground state.", "The magnetic order is undecided, since a rougher run with opposed spins, which are slight within the atomic spheres, ended near or below parallel spins and wasn't followed up. DFT often gives a metal weak moments that the real one lacks, so this one's may not be real."]}, "run_times": {"this_property": ["r²SCAN relaxation in a fixed cell, 8 runs (12 atoms, 216 k-points, spin-polarised): from 1.9 min to 3.2 min (both of those: 3 steps) on 16 vCPUs (Intel Xeon), summing to 20 min."]}}